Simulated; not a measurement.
{"material": "I4₁/amd TiO₂(101) on Im-3m Mo(110)", "what": "A dielectric film's permittivity, and the inverse capacitance of its ideal interface, calculated in r²SCAN+rVV10", "check_against_measurements": "The interface capacitance from this method failed its check against measurements, so it is only an ideal, abrupt interface's and shouldn't be taken for a real device's. On six measured capacitors it did worse than guessing, being about 60 m²/F too low for two of amorphous Al₂O₃, for which sapphire stood in, and from 7 too low to 9 too high for the others. The permittivities were far better than guessing, but also missed the bars that were set beforehand: the static one through a few crystals with soft modes, and the electronic one narrowly.", "cell": {"method": "Both lattices are from r²SCAN+rVV10 in VASP, and the electrode is strained to fit the film. This is the pair's smallest fit, whose faces needn't be those that would grow. The learned potential PET-MAD, with D3's dispersion, relaxed 32 placings and chose the endings and how the two lie. r²SCAN+rVV10 in our DFT code then relaxed the stack to 0.01 eV/Å, within any symmetry that it nearly had, and with the electrode's last 3 Å held where that potential left it. The DFT runs have no spin. It wasn't searched for unstable modes, and nothing tests whether the two would react.", "film": {"bulk_lattice_lengths_A": [3.785, 3.785, 9.516], "atoms": 108, "thickness_between_outer_atoms_A": 19.9, "plane_at_the_interface_before_relaxing": "3 O"}, "electrode": {"bulk_lattice_lengths_A": [3.149, 3.149, 3.149], "atoms": 40, "thickness_between_outer_atoms_A": 8.7, "plane_at_the_interface_before_relaxing": "8 Mo", "strain_in_the_plane": "+4.1% and −0.4%"}, "shortest_distance_across": "2.05 Å, from the electrode's Mo to the film's O"}, "with_frozen_ions": {"method": "r²SCAN+rVV10, with electrons and then holes drawn in by a charged sheet over the film. The ions are frozen.", "program": "our DFT code", "no_value": "The gate changed the filling of the film's own levels by more than our limit, which is 2% of the added carriers, with both electrons and holes. That says nothing of a real stack's leakage, since this functional's gaps are too narrow and the levels may belong to the film's cut faces."}, "bulk_crystal": {"method": "The dielectric response of the film's bulk crystal in r²SCAN+rVV10, along the film's normal, at 0 K and in a fixed cell", "program": "our DFT code", "known_error": "Against measurements, the electronic value was 5% too high on average (41 crystals). The static one was a median of 5% off (43), but up to 60% too high where a mode is soft, and over three times too high in rutile.", "pressure_at_this_lattice_GPa": -1.0, "static_permittivity": 54.2, "electronic_permittivity": 6.12}, "structure": {"about": "As relaxed above. The first 108 atoms are the film's.", "cell_in_the_plane_A": [[1.893, 5.121], [-9.463, 5.121]], "symbols": "O Ti O O Ti O O Ti O O Ti O O Ti O O Ti O O Ti O O Ti O O Ti O O Ti O O Ti O O Ti O O Ti O O Ti O O Ti O O Ti O O Ti O O Ti O O Ti O O Ti O O Ti O O Ti O O Ti O O Ti O O Ti O O Ti O O Ti O O Ti O O Ti O O Ti O O Ti O O Ti O O Ti O O Ti O O Ti O O Ti O Mo Mo Mo Mo Mo Mo Mo Mo Mo Mo Mo Mo Mo Mo Mo Mo Mo Mo Mo Mo Mo Mo Mo Mo Mo Mo Mo Mo Mo Mo Mo Mo Mo Mo Mo Mo Mo Mo Mo Mo", "positions_A": "-5.70 6.14 36.16; -5.70 7.74 35.29; -3.81 8.24 35.51; -7.59 4.58 34.76; -5.70 4.96 34.74; -5.70 6.80 33.79; -5.70 4.55 32.70; -5.70 6.30 31.86; -3.81 6.70 31.78; -5.70 8.20 31.23; -5.70 3.44 31.14; -5.70 5.26 30.32; -3.81 8.18 29.18; -5.70 4.87 28.41; -3.81 5.25 28.28; -5.70 6.73 27.72; -3.81 7.10 27.61; -5.70 3.81 26.82; -3.81 6.75 25.66; -5.69 3.46 24.92; -5.70 8.95 24.78; -5.70 5.31 24.20; -3.81 5.68 24.08; -3.79 7.51 23.30; -3.82 5.34 22.13; -3.80 7.18 21.42; -5.70 7.57 21.29; -5.69 3.89 20.62; -7.59 4.27 20.58; -3.83 6.11 19.77; -5.66 9.10 18.59; -3.86 5.73 17.90; -5.72 6.31 17.90; -3.83 7.35 16.55; -5.75 8.01 16.90; -7.58 4.81 16.26; -0.02 1.02 36.16; -0.02 2.62 35.30; -7.59 8.24 35.51; -0.02 4.58 34.76; -7.59 10.08 34.75; -0.02 1.68 33.79; -7.59 9.67 32.71; -0.02 1.18 31.87; -7.59 6.70 31.78; -0.02 3.08 31.23; -7.59 8.56 31.15; -0.02 0.14 30.32; -7.59 8.18 29.19; -7.59 9.99 28.42; -7.59 5.25 28.29; -0.02 1.61 27.72; -7.59 7.10 27.62; -7.59 8.93 26.83; -7.59 6.75 25.68; -7.59 8.58 24.95; -0.02 3.83 24.79; -0.02 0.19 24.22; -7.59 5.67 24.10; -7.59 7.51 23.33; -7.60 5.33 22.17; -7.59 7.20 21.47; -0.02 2.45 21.29; -7.60 9.01 20.63; -0.03 4.29 20.61; -7.57 6.12 19.87; -0.17 3.98 18.61; -7.57 5.79 18.04; 0.03 1.15 17.96; -7.63 7.50 16.82; -0.01 2.92 17.06; 0.58 4.73 16.31; -1.92 6.14 36.16; -3.81 2.62 35.30; -1.92 3.12 35.51; -3.81 4.58 34.76; -1.91 4.95 34.75; -1.92 6.80 33.79; -1.92 4.55 32.71; -1.92 6.30 31.87; -1.92 1.58 31.78; -3.81 3.08 31.23; -1.92 3.44 31.15; -1.92 5.26 30.32; -1.92 3.06 29.19; -1.92 4.87 28.41; -0.02 5.25 28.29; -1.92 6.73 27.72; -1.91 1.98 27.62; -1.92 3.81 26.83; -1.92 1.63 25.68; -1.92 3.47 24.94; -3.81 3.83 24.78; -1.92 5.31 24.19; -0.02 5.68 24.11; -1.92 2.39 23.33; -0.01 5.34 22.16; -1.92 2.09 21.46; -3.81 2.43 21.25; -1.92 3.92 20.71; -3.80 4.29 20.55; -1.90 1.02 19.82; -3.69 3.93 18.55; 0.04 5.79 17.99; -1.94 6.15 17.75; -1.88 2.30 16.85; -3.79 2.82 16.97; -4.45 4.63 16.29; -8.05 7.23 6.00; 0.46 3.39 8.07; -8.05 7.23 10.29; 0.46 3.41 12.51; -7.94 7.31 14.64; -7.11 9.79 6.00; -0.48 0.83 8.07; -7.11 9.81 10.30; -0.48 0.86 12.55; -7.13 9.77 14.71; -0.48 4.67 6.00; -1.43 5.95 8.07; -0.46 4.67 10.28; -1.42 5.94 12.44; -0.55 4.60 14.61; -1.43 2.11 6.00; -2.38 3.39 8.07; -1.42 2.11 10.28; -2.37 3.38 12.43; -1.47 2.27 14.69; -3.32 4.67 6.00; -4.27 5.95 8.07; -3.32 4.67 10.25; -4.28 5.90 12.40; -3.35 4.68 14.54; -2.38 7.23 6.00; -5.21 3.39 8.07; -2.38 7.22 10.26; -5.23 3.41 12.41; -2.45 7.21 14.43; -5.21 7.23 6.00; -6.16 8.51 8.07; -5.24 7.24 10.26; -6.14 8.55 12.49; -5.11 7.17 14.48; -6.16 4.67 6.00; -7.11 5.95 8.07; -6.18 4.67 10.26; -7.11 5.96 12.51; -6.11 4.74 14.73"}, "run_times": ["structure search with the learned potential PET-MAD and D3 (148 atoms): 222 s on 16 vCPUs (Intel Xeon).", "r²SCAN+rVV10 relaxation of the stack in our DFT code (148 atoms): 788 s on 32 vCPUs (AMD EPYC).", "r²SCAN+rVV10 gating of the stack with frozen ions in our DFT code, 2 runs (148 atoms): 463 to 676 s each on 32 vCPUs (AMD EPYC).", "r²SCAN+rVV10 dielectric response of the bulk crystal in our DFT code (6 atoms): 31 s on 16 vCPUs (AMD EPYC)."]}